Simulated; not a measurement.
{"formula": "BaBrCl", "space_group": "Pnma", "property": "relaxed structure and formation energy", "method": {"name": "r²SCAN+rVV10", "program": "dft", "known_error": "On compounds with a large volume per atom in our tests, it missed measured formation enthalpies by 0.06 eV per atom and volumes by 1.7% on average. Its competing phases and elements may have used any of our builds. Put on one zero, their energies agreed within 0.13 meV per atom in nine of ten, but about one magnetic run in fifty ended in another state."}, "notes": ["A learned potential took the relaxation's first steps, and DFT finished it. No distortion of lower symmetry was looked for, except any that an order of spins or orbitals brings, so the crystal may be unstable against one.", "The hull is built from a list of measured and predicted phases of these elements, in the same method. Most of those were relaxed by a learned potential and then loosely by DFT, which in a few left the potential's cell as it was.", "The formation energy is relative to bcc Ba, solid Br₂ and Cl₂ molecules.", "The relaxed crystal is itself among the listed phases, one from the Materials Project.", "The gap of a halide in r²SCAN+rVV10 is typically 25 to 35% too narrow, by our tests."], "structure": {"cell": {"a": 7.928, "b": 4.918, "c": 9.944}, "sites": [["Ba", "4c", 0.23, 0.25, 0.1059], ["Br", "4c", 0.1432, 0.25, 0.4202], ["Cl", "4c", 0.5156, 0.25, 0.661]], "relaxed_in": "r²SCAN+rVV10", "before_relaxation": {"source": "a calculated one from the Materials Project", "space_group": "Pnma", "cell": {"a": 8.148, "b": 5.062, "c": 10.286}, "sites": [["Ba", "4c", 0.2283, 0.25, 0.0933], ["Br", "4c", 0.1385, 0.25, 0.408], ["Cl", "4c", 0.4969, 0.25, 0.6475]]}}, "values": {"formation_energy_eV_per_atom": -2.748, "energy_above_hull_meV_per_atom": 82, "cohesive_energy_eV_per_atom": 4.42, "band_gap_eV": 5.21, "gap_is_direct": false, "least_direct_gap_eV": 5.27, "density_g_per_cm3": 4.33, "volume_Å3_per_atom": 32.31, "magnetic_order": "none", "dimensions_of_bonding": 3, "is_polar": false, "nearest_neighbours_Å": {"Ba–Cl": 3.15, "Ba–Br": 3.2}, "neighbours": {"Ba": "5 Cl (1 at 3.15, 2 at 3.18 and 2 at 3.94 Å) and 4 Br (1 at 3.20, 2 at 3.24 and 1 at 3.29 Å)", "Br": "4 Ba (1 at 3.20, 2 at 3.24 and 1 at 3.29 Å)", "Cl": "5 Ba (1 at 3.15, 2 at 3.18 and 2 at 3.94 Å)"}, "lowest_mixture_of_other_formulas": [{"formula": "Ba3Br4Cl2", "space_group": "P1", "share_of_atoms": 0.75, "formation_energy_eV_per_atom": -2.736, "structure_is_from": "the Materials Project"}, {"formula": "BaCl2", "space_group": "Pnma", "share_of_atoms": 0.25, "formation_energy_eV_per_atom": -3.03, "structure_is_from": "the Materials Project"}], "energy_above_that_mixture_meV_per_atom": 61}, "measured": ["Measured on BaClBr (Pnma): density 4.5 g/cm³ (Eu-doped)."], "notes_on_the_results": {"notes": ["Through its 4 Br and 5 Cl, Ba shares faces with 4 Ba, edges with 8 Ba, and corners with 4 Ba.", "The crystal lies 82 meV per atom above another structure of this formula, one from the Materials Project in space group Pnma too but with its atoms arranged differently. That structure has a formation energy of −2.830 eV per atom and 30.8 Å³ per atom, and is listed with 12 atoms in its primitive cell. On its own mesh of k-points, that structure's gap is 4.9 eV in r²SCAN+rVV10.", "No moments survive from a start with parallel spins.", "The band gap is indirect, from a point near k = (0.48, 0.3, 0) to Γ. The least direct gap lies at Γ. Here k is in the reciprocal axes of the conventional cell."]}, "run_times": {"relaxation_and_ground_state": ["r²SCAN+rVV10 single point, 2 runs (12 atoms): 15 s (45 k-points, spin-polarised) and 17 s (108 k-points) on 4 vCPUs (AMD EPYC).", "r²SCAN+rVV10 relaxation (12 atoms, 45 k-points, 6 steps): 10 s on 16 vCPUs (AMD EPYC).", "r²SCAN+rVV10 single point with band energies (12 atoms, 45 k-points, bands at 55 k-points): 9 s on 16 vCPUs (AMD EPYC).", "r²SCAN+rVV10 single point with band energies, 4 runs (12 atoms, 45 k-points): from 10 s (bands at 16 k-points) to 14 s (bands at 15 k-points) on 4 vCPUs (AMD EPYC), summing to 49 s.", "Together these used 10 vCPU-minutes."]}}